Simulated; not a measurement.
{"series": "A free film of a compound in the phase polar orthorhombic (Pca2₁) with (001) faces, 6 layers of cations thick, in a 1×2 cell, at its crystal's own lattice, with 2 × (OH⁻ added on the polarisation's positive face and H⁺ added on its negative one) in the cell, doped with 1 × (1 Nb for the host's cation and 1 N for O) in the cell", "what_changes": "the compound", "about": "These values are gathered from the members' own records, and the series may have further members that aren't given here. A pair of members is compared in the methods that have both. The methods disagree on it if two put it in opposite orders, each by more than any stated margin, and it's otherwise too close to tell if one is within that margin. Signs are counted likewise. A percentage is null where the mean size is within the margin. Agreement between methods doesn't show that they're right.", "quantities": [{"quantity": "the segregation energy from the middle to the top layer, in eV for each atom of the first-named dopant", "methods_and_checks": ["Single points, in VASP unless another code is named, on r²SCAN+rVV10 structures that the learned potential PET-MAD searched, at 0 K with static nuclei. One-shot HSE06 is HSE06's energy and levels on r²SCAN+rVV10's orbitals, without self-consistency. Each member is in the lowest form that was found to keep its phase and its dopants' depth, and their sites in those needn't be alike. r²SCAN+rVV10's segregation energies, against 4 estimated from annealed surfaces (Y in ZrO2 and Al2O3, Ca in MgO and Mg in Al2O3): 143% off on average (our mark is 50%), and 3 are too large in size; 4 of 4 have the right sign. This missed our marks. Their trends across dopants, and the solution energies, are unchecked. A search with twice the effort, from another seed, found a lower form, by over 0.05 eV a cell, in 3 of 35 of the dopants' depths that keep their phase. The largest gain was 1.05 eV a cell, or 70% of their mean solution energy."], "members": [{"member": "HfO2", "note": "Its record lists doubts. Its top is the polarisation's negative face.", "r²SCAN+rVV10": -1.368, "r²SCAN": -1.393, "PBEsol": -1.235, "LDA": -1.187, "one-shot HSE06": -1.339}, {"member": "ZrO2", "note": "Its record lists doubts. Its top is the polarisation's negative face.", "r²SCAN+rVV10": -1.234, "r²SCAN": -1.264, "PBEsol": -1.121, "LDA": -1.086, "one-shot HSE06": -1.213}], "agreement": {"margin": 0.03, "all methods": {"on_each_member's_sign": {"agree": 2, "disagree": 0}, "on_each_pair's_order": {"agree": 1, "disagree": 0}}, "r²SCAN against r²SCAN+rVV10": {"on_each_member's_sign": {"agree": 2, "disagree": 0}, "on_each_pair's_order": {"agree": 1, "disagree": 0}, "mean_difference": -0.0275, "mean_absolute_difference_as_percent_of_the_mean_size": 2.1, "mean_absolute_difference_in_changes_between_members_as_percent_of_their_mean_size": 3.7}, "PBEsol against r²SCAN+rVV10": {"on_each_member's_sign": {"agree": 2, "disagree": 0}, "on_each_pair's_order": {"agree": 1, "disagree": 0}, "mean_difference": 0.123, "mean_absolute_difference_as_percent_of_the_mean_size": 9.5, "mean_absolute_difference_in_changes_between_members_as_percent_of_their_mean_size": 14.9}, "LDA against r²SCAN+rVV10": {"on_each_member's_sign": {"agree": 2, "disagree": 0}, "on_each_pair's_order": {"agree": 1, "disagree": 0}, "mean_difference": 0.164, "mean_absolute_difference_as_percent_of_the_mean_size": 12.6, "mean_absolute_difference_in_changes_between_members_as_percent_of_their_mean_size": 24.6}, "one-shot HSE06 against r²SCAN+rVV10": {"on_each_member's_sign": {"agree": 2, "disagree": 0}, "on_each_pair's_order": {"agree": 1, "disagree": 0}, "mean_difference": 0.025, "mean_absolute_difference_as_percent_of_the_mean_size": 1.9, "mean_absolute_difference_in_changes_between_members_as_percent_of_their_mean_size": 6.0}}}, {"quantity": "the segregation energy from the middle to the bottom layer, in eV for each atom of the first-named dopant", "methods_and_checks": ["Single points, in VASP unless another code is named, on r²SCAN+rVV10 structures that the learned potential PET-MAD searched, at 0 K with static nuclei. One-shot HSE06 is HSE06's energy and levels on r²SCAN+rVV10's orbitals, without self-consistency. Each member is in the lowest form that was found to keep its phase and its dopants' depth, and their sites in those needn't be alike. r²SCAN+rVV10's segregation energies, against 4 estimated from annealed surfaces (Y in ZrO2 and Al2O3, Ca in MgO and Mg in Al2O3): 143% off on average (our mark is 50%), and 3 are too large in size; 4 of 4 have the right sign. This missed our marks. Their trends across dopants, and the solution energies, are unchecked. A search with twice the effort, from another seed, found a lower form, by over 0.05 eV a cell, in 3 of 35 of the dopants' depths that keep their phase. The largest gain was 1.05 eV a cell, or 70% of their mean solution energy."], "members": [{"member": "HfO2", "note": "Its record lists doubts. Its top is the polarisation's negative face.", "r²SCAN+rVV10": -1.492, "r²SCAN": -1.516, "PBEsol": -1.316, "LDA": -1.259, "one-shot HSE06": -1.481}, {"member": "ZrO2", "note": "Its record lists doubts. Its top is the polarisation's negative face.", "r²SCAN+rVV10": -1.413, "r²SCAN": -1.43, "PBEsol": -1.259, "LDA": -1.234, "one-shot HSE06": -1.399}], "agreement": {"margin": 0.03, "all methods": {"on_each_member's_sign": {"agree": 2, "disagree": 0}, "on_each_pair's_order": {"agree": 0, "disagree": 0, "too_close_to_tell": 1}}, "r²SCAN against r²SCAN+rVV10": {"on_each_member's_sign": {"agree": 2, "disagree": 0}, "on_each_pair's_order": {"agree": 1, "disagree": 0}, "mean_difference": -0.0205, "mean_absolute_difference_as_percent_of_the_mean_size": 1.4, "mean_absolute_difference_in_changes_between_members_as_percent_of_their_mean_size": 8.9}, "PBEsol against r²SCAN+rVV10": {"on_each_member's_sign": {"agree": 2, "disagree": 0}, "on_each_pair's_order": {"agree": 1, "disagree": 0}, "mean_difference": 0.165, "mean_absolute_difference_as_percent_of_the_mean_size": 11.4, "mean_absolute_difference_in_changes_between_members_as_percent_of_their_mean_size": 27.8}, "LDA against r²SCAN+rVV10": {"on_each_member's_sign": {"agree": 2, "disagree": 0}, "on_each_pair's_order": {"agree": 0, "disagree": 0, "too_close_to_tell": 1}, "mean_difference": 0.206, "mean_absolute_difference_as_percent_of_the_mean_size": 14.2, "mean_absolute_difference_in_changes_between_members_as_percent_of_their_mean_size": 68.4}, "one-shot HSE06 against r²SCAN+rVV10": {"on_each_member's_sign": {"agree": 2, "disagree": 0}, "on_each_pair's_order": {"agree": 1, "disagree": 0}, "mean_difference": 0.0125, "mean_absolute_difference_as_percent_of_the_mean_size": 0.9, "mean_absolute_difference_in_changes_between_members_as_percent_of_their_mean_size": 3.8}}}, {"quantity": "the solution energy in the middle, against the dopants' and the host's own compounds, in eV for each atom of the first-named dopant", "methods_and_checks": ["Single points, in VASP unless another code is named, on r²SCAN+rVV10 structures that the learned potential PET-MAD searched, at 0 K with static nuclei. One-shot HSE06 is HSE06's energy and levels on r²SCAN+rVV10's orbitals, without self-consistency. Each member is in the lowest form that was found to keep its phase and its dopants' depth, and their sites in those needn't be alike. r²SCAN+rVV10's segregation energies, against 4 estimated from annealed surfaces (Y in ZrO2 and Al2O3, Ca in MgO and Mg in Al2O3): 143% off on average (our mark is 50%), and 3 are too large in size; 4 of 4 have the right sign. This missed our marks. Their trends across dopants, and the solution energies, are unchecked. A search with twice the effort, from another seed, found a lower form, by over 0.05 eV a cell, in 3 of 35 of the dopants' depths that keep their phase. The largest gain was 1.05 eV a cell, or 70% of their mean solution energy."], "members": [{"member": "HfO2", "note": "Its record lists doubts. Its top is the polarisation's negative face.", "r²SCAN+rVV10": 0.563, "r²SCAN": 0.547, "PBEsol": 0.551, "LDA": 0.58, "one-shot HSE06": 0.576}, {"member": "ZrO2", "note": "Its record lists doubts. Its top is the polarisation's negative face.", "r²SCAN+rVV10": 0.519, "r²SCAN": 0.489, "PBEsol": 0.534, "LDA": 0.592, "one-shot HSE06": 0.526}], "agreement": {"margin": 0.03, "all methods": {"on_each_member's_sign": {"agree": 2, "disagree": 0}, "on_each_pair's_order": {"agree": 0, "disagree": 0, "too_close_to_tell": 1}}, "r²SCAN against r²SCAN+rVV10": {"on_each_member's_sign": {"agree": 2, "disagree": 0}, "on_each_pair's_order": {"agree": 1, "disagree": 0}, "mean_difference": -0.023, "mean_absolute_difference_as_percent_of_the_mean_size": 4.3, "mean_absolute_difference_in_changes_between_members_as_percent_of_their_mean_size": 31.8}, "PBEsol against r²SCAN+rVV10": {"on_each_member's_sign": {"agree": 2, "disagree": 0}, "on_each_pair's_order": {"agree": 0, "disagree": 0, "too_close_to_tell": 1}, "mean_difference": 0.0015, "mean_absolute_difference_as_percent_of_the_mean_size": 2.5, "mean_absolute_difference_in_changes_between_members_as_percent_of_their_mean_size": 61.4}, "LDA against r²SCAN+rVV10": {"on_each_member's_sign": {"agree": 2, "disagree": 0}, "on_each_pair's_order": {"agree": 0, "disagree": 0, "too_close_to_tell": 1}, "mean_difference": 0.045, "mean_absolute_difference_as_percent_of_the_mean_size": 8.3, "mean_absolute_difference_in_changes_between_members_as_percent_of_their_mean_size": 127.3}, "one-shot HSE06 against r²SCAN+rVV10": {"on_each_member's_sign": {"agree": 2, "disagree": 0}, "on_each_pair's_order": {"agree": 1, "disagree": 0}, "mean_difference": 0.01, "mean_absolute_difference_as_percent_of_the_mean_size": 1.8, "mean_absolute_difference_in_changes_between_members_as_percent_of_their_mean_size": 13.6}}}, {"quantity": "the solution energy in the top layer, against the dopants' and the host's own compounds, in eV for each atom of the first-named dopant", "methods_and_checks": ["Single points, in VASP unless another code is named, on r²SCAN+rVV10 structures that the learned potential PET-MAD searched, at 0 K with static nuclei. One-shot HSE06 is HSE06's energy and levels on r²SCAN+rVV10's orbitals, without self-consistency. Each member is in the lowest form that was found to keep its phase and its dopants' depth, and their sites in those needn't be alike. r²SCAN+rVV10's segregation energies, against 4 estimated from annealed surfaces (Y in ZrO2 and Al2O3, Ca in MgO and Mg in Al2O3): 143% off on average (our mark is 50%), and 3 are too large in size; 4 of 4 have the right sign. This missed our marks. Their trends across dopants, and the solution energies, are unchecked. A search with twice the effort, from another seed, found a lower form, by over 0.05 eV a cell, in 3 of 35 of the dopants' depths that keep their phase. The largest gain was 1.05 eV a cell, or 70% of their mean solution energy."], "members": [{"member": "HfO2", "note": "Its record lists doubts. Its top is the polarisation's negative face.", "r²SCAN+rVV10": -0.805, "r²SCAN": -0.846, "PBEsol": -0.684, "LDA": -0.607, "one-shot HSE06": -0.764}, {"member": "ZrO2", "note": "Its record lists doubts. Its top is the polarisation's negative face.", "r²SCAN+rVV10": -0.714, "r²SCAN": -0.774, "PBEsol": -0.587, "LDA": -0.494, "one-shot HSE06": -0.687}], "agreement": {"margin": 0.03, "all methods": {"on_each_member's_sign": {"agree": 2, "disagree": 0}, "on_each_pair's_order": {"agree": 1, "disagree": 0}}, "r²SCAN against r²SCAN+rVV10": {"on_each_member's_sign": {"agree": 2, "disagree": 0}, "on_each_pair's_order": {"agree": 1, "disagree": 0}, "mean_difference": -0.0505, "mean_absolute_difference_as_percent_of_the_mean_size": 6.6, "mean_absolute_difference_in_changes_between_members_as_percent_of_their_mean_size": 20.9}, "PBEsol against r²SCAN+rVV10": {"on_each_member's_sign": {"agree": 2, "disagree": 0}, "on_each_pair's_order": {"agree": 1, "disagree": 0}, "mean_difference": 0.124, "mean_absolute_difference_as_percent_of_the_mean_size": 16.3, "mean_absolute_difference_in_changes_between_members_as_percent_of_their_mean_size": 6.6}, "LDA against r²SCAN+rVV10": {"on_each_member's_sign": {"agree": 2, "disagree": 0}, "on_each_pair's_order": {"agree": 1, "disagree": 0}, "mean_difference": 0.209, "mean_absolute_difference_as_percent_of_the_mean_size": 27.5, "mean_absolute_difference_in_changes_between_members_as_percent_of_their_mean_size": 24.2}, "one-shot HSE06 against r²SCAN+rVV10": {"on_each_member's_sign": {"agree": 2, "disagree": 0}, "on_each_pair's_order": {"agree": 1, "disagree": 0}, "mean_difference": 0.034, "mean_absolute_difference_as_percent_of_the_mean_size": 4.5, "mean_absolute_difference_in_changes_between_members_as_percent_of_their_mean_size": 15.4}}}, {"quantity": "the change in the top's vacuum level over the bottom's, with the dopants in the top layer, in eV", "methods_and_checks": ["Single points, in VASP unless another code is named, on r²SCAN+rVV10 structures that the learned potential PET-MAD searched, at 0 K with static nuclei. One-shot HSE06 is HSE06's energy and levels on r²SCAN+rVV10's orbitals, without self-consistency. Each member is in the lowest form that was found to keep its phase and its dopants' depth, and their sites in those needn't be alike. It hasn't been checked against measurements. A search with twice the effort, from another seed, found a lower form, by over 0.05 eV a cell, in 3 of 35 of the dopants' depths that keep their phase. The largest gain was 1.05 eV a cell, or 70% of their mean solution energy. With hydrogen on the faces, the levels depend on which of several nearly tied arrangements is lowest. In 33 of our first 94 watered films with several forms, those within 0.1 eV of each other differed by over 0.5 eV in the vacuum's step, and by up to 1.9 eV, or 30% of an ionisation energy. A doped film often has several nearly tied forms, and which is lowest can change the vacuum's step by 1 eV, or as much as its whole size."], "members": [{"member": "HfO2", "note": "Its record lists doubts. Its top is the polarisation's negative face.", "r²SCAN+rVV10": 1.11, "r²SCAN": 1.11, "PBEsol": 1.08, "LDA": 1.1}, {"member": "ZrO2", "note": "Its record lists doubts. Its top is the polarisation's negative face.", "r²SCAN+rVV10": 1.07, "r²SCAN": 1.07, "PBEsol": 1.05, "LDA": 1.07}], "agreement": {"margin": 0.05, "all methods": {"on_each_member's_sign": {"agree": 2, "disagree": 0}, "on_each_pair's_order": {"agree": 0, "disagree": 0, "too_close_to_tell": 1}}, "r²SCAN against r²SCAN+rVV10": {"on_each_member's_sign": {"agree": 2, "disagree": 0}, "on_each_pair's_order": {"agree": 0, "disagree": 0, "too_close_to_tell": 1}, "mean_difference": 0.0, "mean_absolute_difference_as_percent_of_the_mean_size": 0.0, "mean_absolute_difference_in_changes_between_members_as_percent_of_their_mean_size": null}, "PBEsol against r²SCAN+rVV10": {"on_each_member's_sign": {"agree": 2, "disagree": 0}, "on_each_pair's_order": {"agree": 0, "disagree": 0, "too_close_to_tell": 1}, "mean_difference": -0.025, "mean_absolute_difference_as_percent_of_the_mean_size": 2.3, "mean_absolute_difference_in_changes_between_members_as_percent_of_their_mean_size": null}, "LDA against r²SCAN+rVV10": {"on_each_member's_sign": {"agree": 2, "disagree": 0}, "on_each_pair's_order": {"agree": 0, "disagree": 0, "too_close_to_tell": 1}, "mean_difference": -0.005, "mean_absolute_difference_as_percent_of_the_mean_size": 0.5, "mean_absolute_difference_in_changes_between_members_as_percent_of_their_mean_size": null}}}]}